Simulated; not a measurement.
{"material": "amorphous SiO₂/largely crystalline HfO₂ with an oxide layer of 75% Ba and 25% Rb", "family": "dipole layers between amorphous silica and largely crystalline hafnia", "design": {"dopant": "Ba", "codopant": "Rb", "share": 25}, "added_cations_1e14_per_cm2": {"Ba": 5.44, "Rb": 1.81}, "method": "Learned potentials made this structure. NEP89 quenched the two films, and PET-MAD relaxed them, and then, with every mass set to 25 u, melted the middle of the stack at 5000 K, held it at 3200 K for 4.5 ps, cooled it to 1400 K in 9 ps and then to 100 K, and relaxed it. r²SCAN at 500 eV (PAW, Γ point, dipole correction) then relaxed it for up to 12 steps, towards 0.12 eV/Å. Atoms tagged 0 stayed where the potentials put them, and those tagged 2 moved as one body. The undoped stacks' and crystalline oxides' values were calculated beforehand in the DFT code, with the same PAW files. A threshold shift is the vacuum step of a blank, which is the same stack with a layer of HfO₂, less this stack's.", "check_against_measurements": "This method missed its check: for six elements, differences between mean shifts were 0.32 V off, where 0.25 was allowed and predicting no change gives 0.44. That supports a large change's direction, and not its size. The other quantities are unchecked. No measured shift was compared for Ba. No measured shift was compared for Rb.", "limits": "There is no silicon channel, gate metal or fixed charge, and the layer was put at the interface by hand. The potentials have no explicit long-range electrostatics. PET-MAD's energies favour large dipoles more than r²SCAN's do, so it probably exaggerates differences between layers. The slab's free faces can set its gap. The melt's height is fixed by an assumed volume for each oxide, which the added thickness mostly repeats.", "note": "This is one small glass. Its step scatters from glass to glass by 0.6 to 1.2 V, depending on the layer, so only the mean of many is a prediction. A state's shares are as the DFT code divides it among the atoms, and another division would give other shares.", "zero_of_the_shifts": "The blank only adds HfO₂ to HfO₂, which should shift nothing, yet its vacuum step lies 0.26 ± 0.05 V from that of the stack with no layer, for an unknown cause. So the zero of these shifts is unsure by about that much, and those from the blank were mostly more negative than the measured ones.", "threshold_shift_of_all_cells_V": {"mean": -1.419, "standard_error": 0.091, "cells": 123, "mean_from_the_stack_with_no_layer": -1.155}, "r2SCAN": {"vacuum_step_hafnia_less_silica_eV": 1.918, "slab_gap_eV": 2.379, "highest_filled_state_shares": {"O": 0.95, "Si": 0.0, "Hf": 0.04, "Ba": 0.0, "Rb": 0.0}, "lowest_empty_state_shares": {"O": 0.67, "Si": 0.26, "Hf": 0.0, "Ba": 0.03, "Rb": 0.03}, "threshold_shift_V": -3.256, "largest_force_left_eV_per_angstrom": 0.056, "dopants": {"Ba": {"effective_coordination_number": 4.99, "oxygen_bond_angstrom": 2.645, "share_of_its_oxygens_on_Si": 0.41, "share_of_its_oxygens_on_Hf": 0.59}, "Rb": {"effective_coordination_number": 6.16, "oxygen_bond_angstrom": 2.849, "share_of_its_oxygens_on_Si": 0.73, "share_of_its_oxygens_on_Hf": 0.27}}, "Si_O_Si_bridges": 44, "oxygens_on_one_Si": 8, "O_O_bonds": 0}, "structure_from_the_learned_potentials": {"cell_angstrom": [10.5, 10.5, 30.0], "elements": "O Si O O O O Si O O O Si O O O Si O O Si O Si O Si O O O Si O Si Si O Si Si O O O O Si O O O O O Si O O O O O Si Si Si Si O O O O O O O O Si O O Si Si Si O O Si O Si O Hf O O O Hf Hf Hf O O O Hf Hf O O O Hf Hf O O Hf O O O O Hf O O Hf Hf Hf O O O O O O Hf O Hf O O O O O Hf O Hf Hf O Hf O Hf O O O O O O Hf O Hf O O O O O Hf Hf O O O O O O O O Ba Ba Ba Rb O O Ba Ba Rb Ba O", "tags": "101011110110010110111010100010111101110000100001001010100100000101101100222222211122122112121111122112221122211121212121212121212211221212111211111111111111111", "positions_angstrom": [[5.628, 2.378, 12.919], [9.276, 6.598, 9.01], [10.42, 0.828, 12.834], [2.996, 5.014, 5.292], [6.332, 2.949, 10.587], [9.588, 7.964, 14.559], [0.51, 4.873, 12.981], [6.94, 8.32, 14.84], [1.563, 6.036, 7.024], [8.764, 6.189, 10.506], [8.779, 0.814, 12.967], [9.256, 2.443, 7.577], [2.486, 1.594, 9.017], [4.615, 0.03, 13.412], [8.118, 1.306, 7.466], [8.388, 9.723, 12.912], [2.886, 4.351, 10.07], [5.619, 5.34, 8.564], [1.779, 10.136, 10.886], [2.917, 0.399, 10.113], [8.421, 1.468, 11.425], [3.418, 9.474, 7.547], [4.482, 4.483, 12.186], [8.483, 7.932, 8.491], [3.854, 1.246, 11.145], [4.455, 5.193, 5.995], [5.246, 6.572, 5.633], [1.819, 4.564, 6.36], [5.035, 1.031, 12.212], [4.248, 5.209, 7.653], [3.113, 0.018, 14.183], [1.394, 3.783, 10.32], [0.672, 3.332, 13.528], [0.743, 4.893, 11.325], [0.328, 7.123, 8.956], [3.321, 6.759, 11.399], [8.216, 8.383, 13.866], [1.283, 2.409, 11.2], [0.644, 3.569, 8.864], [4.739, 2.2, 7.71], [10.146, 8.079, 6.582], [4.772, 8.794, 6.971], [8.263, 5.866, 12.053], [6.522, 4.073, 8.044], [7.016, 1.912, 6.432], [3.622, 9.763, 9.149], [6.17, 6.789, 8.091], [6.175, 0.364, 11.23], [5.922, 2.996, 6.953], [5.887, 7.631, 6.718], [7.089, 1.508, 10.489], [8.675, 8.676, 7.066], [2.615, 9.025, 13.892], [8.685, 10.321, 7.114], [8.271, 1.547, 14.254], [0.257, 4.085, 6.257], [2.465, 3.141, 6.881], [9.436, 5.321, 13.003], [2.119, 8.528, 7.4], [7.323, 1.287, 8.881], [10.026, 3.853, 7.71], [3.101, 0.407, 6.814], [5.366, 3.873, 5.693], [3.846, 5.351, 10.938], [0.922, 7.451, 7.462], [5.896, 3.695, 11.983], [7.066, 4.784, 12.25], [9.201, 5.213, 8.111], [1.073, 1.943, 12.764], [5.268, 5.479, 10.099], [3.167, 1.871, 7.562], [7.318, 8.254, 6.228], [9.722, 2.398, 23.178], [8.367, 9.402, 24.638], [3.116, 5.898, 24.648], [8.366, 5.898, 24.64], [9.734, 5.897, 23.171], [7.065, 4.146, 24.277], [9.734, 9.4, 23.169], [9.446, 5.873, 20.921], [1.337, 0.665, 19.31], [6.903, 5.888, 20.895], [1.82, 7.648, 24.278], [7.071, 7.649, 24.269], [1.717, 5.927, 20.794], [8.308, 0.662, 22.688], [5.917, 2.4, 24.706], [0.251, 2.49, 19.45], [7.997, 7.656, 20.482], [3.058, 4.141, 22.697], [1.398, 4.168, 19.051], [1.812, 0.65, 24.285], [6.908, 2.404, 20.819], [4.156, 9.468, 20.956], [6.78, 7.182, 18.715], [9.443, 9.408, 21.028], [2.043, 0.752, 17.384], [0.664, 2.398, 24.708], [5.587, 4.146, 22.893], [5.452, 2.496, 19.383], [2.776, 4.192, 20.588], [4.482, 5.899, 23.176], [0.338, 4.146, 22.895], [5.926, 5.904, 24.698], [1.388, 7.65, 18.998], [9.451, 2.425, 21.047], [3.071, 7.651, 22.694], [5.586, 0.652, 22.893], [4.47, 2.4, 23.185], [1.712, 2.462, 20.896], [2.888, 0.607, 20.647], [4.222, 5.865, 21.102], [5.928, 9.397, 24.699], [3.23, 0.328, 15.761], [5.597, 7.65, 22.882], [6.694, 1.128, 18.59], [7.065, 0.651, 24.277], [6.634, 4.158, 18.93], [4.482, 9.4, 23.177], [0.219, 9.344, 19.374], [3.108, 2.401, 24.666], [2.848, 7.649, 20.529], [8.309, 4.14, 22.689], [8.068, 4.155, 20.554], [0.675, 5.902, 24.702], [1.668, 9.344, 20.823], [3.116, 9.402, 24.65], [4.252, 2.319, 21.035], [0.338, 0.653, 22.894], [3.057, 0.662, 22.699], [5.435, 5.835, 19.467], [0.077, 5.901, 17.212], [1.813, 4.146, 24.284], [8.358, 2.4, 24.657], [0.827, 9.736, 17.301], [0.349, 7.649, 22.885], [9.372, 0.682, 19.019], [8.322, 7.651, 22.684], [8.003, 0.64, 20.487], [0.249, 5.904, 19.214], [6.99, 9.413, 20.372], [0.674, 9.396, 24.701], [4.141, 4.158, 19.043], [9.346, 4.016, 18.989], [3.76, 1.048, 18.702], [1.415, 5.882, 13.779], [4.07, 7.29, 18.945], [7.751, 7.286, 12.628], [1.284, 7.675, 15.93], [1.087, 8.007, 12.017], [5.437, 9.382, 18.311], [2.139, 4.229, 16.252], [2.347, 1.312, 13.522], [9.355, 7.737, 18.978], [5.034, 7.876, 13.037], [8.599, 1.794, 16.757], [10.275, 0.512, 9.578], [8.267, 6.6, 16.726], [0.732, 2.175, 17.258]]}, "structure_after_r2SCAN": {"cell_angstrom": [10.5, 10.5, 30.0], "elements": "O Si O O O O Si O O O Si O O O Si O O Si O Si O Si O O O Si O Si Si O Si Si O O O O Si O O O O O Si O O O O O Si Si Si Si O O O O O O O O Si O O Si Si Si O O Si O Si O Hf O O O Hf Hf Hf O O O Hf Hf O O O Hf Hf O O Hf O O O O Hf O O Hf Hf Hf O O O O O O Hf O Hf O O O O O Hf O Hf Hf O Hf O Hf O O O O O O Hf O Hf O O O O O Hf Hf O O O O O O O O Ba Ba Ba Rb O O Ba Ba Rb Ba O", "tags": "101011110110010110111010100010111101110000100001001010100100000101101100222222211122122112121111122112221122211121212121212121212211221212111211111111111111111", "positions_angstrom": [[5.57, 2.441, 12.898], [9.276, 6.598, 9.01], [10.402, 0.852, 12.784], [2.996, 5.014, 5.292], [6.313, 3.007, 10.567], [9.648, 8.057, 14.246], [0.482, 4.88, 12.948], [6.958, 8.437, 14.639], [1.563, 6.036, 7.024], [8.734, 6.146, 10.462], [8.76, 0.884, 12.845], [9.256, 2.443, 7.577], [2.486, 1.594, 9.017], [4.632, 0.058, 13.389], [8.118, 1.306, 7.466], [8.359, 9.806, 12.69], [2.873, 4.355, 10.039], [5.619, 5.34, 8.564], [1.764, 10.134, 10.859], [2.91, 0.399, 10.114], [8.469, 1.578, 11.307], [3.418, 9.474, 7.547], [4.437, 4.533, 12.16], [8.483, 7.932, 8.491], [3.869, 1.236, 11.12], [4.455, 5.193, 5.995], [5.246, 6.572, 5.633], [1.819, 4.564, 6.36], [5.044, 1.065, 12.206], [4.248, 5.209, 7.653], [3.11, -0.019, 14.108], [1.387, 3.784, 10.319], [0.654, 3.341, 13.482], [0.694, 4.883, 11.285], [0.328, 7.123, 8.956], [3.269, 6.8, 11.297], [8.234, 8.478, 13.668], [1.307, 2.405, 11.178], [0.644, 3.569, 8.864], [4.739, 2.2, 7.71], [10.146, 8.079, 6.582], [4.772, 8.794, 6.971], [8.237, 5.885, 12.022], [6.522, 4.073, 8.044], [7.016, 1.912, 6.432], [3.622, 9.763, 9.149], [6.17, 6.789, 8.091], [6.204, 0.436, 11.229], [5.922, 2.996, 6.953], [5.887, 7.631, 6.718], [7.089, 1.578, 10.472], [8.675, 8.676, 7.066], [2.662, 8.994, 13.73], [8.685, 10.321, 7.114], [8.144, 1.657, 14.042], [0.257, 4.085, 6.257], [2.465, 3.141, 6.881], [9.403, 5.325, 12.966], [2.119, 8.528, 7.4], [7.323, 1.287, 8.881], [10.026, 3.853, 7.71], [3.101, 0.407, 6.814], [5.366, 3.873, 5.693], [3.804, 5.384, 10.906], [0.922, 7.451, 7.462], [5.854, 3.748, 11.964], [7.016, 4.833, 12.257], [9.201, 5.213, 8.111], [1.066, 1.951, 12.743], [5.249, 5.49, 10.085], [3.167, 1.871, 7.562], [7.318, 8.254, 6.228], [9.418, 2.447, 22.789], [8.063, 9.451, 24.249], [2.812, 5.946, 24.259], [8.063, 5.946, 24.251], [9.431, 5.946, 22.782], [6.762, 4.194, 23.888], [9.431, 9.448, 22.78], [9.135, 5.911, 20.537], [1.042, 0.71, 18.949], [6.59, 5.926, 20.494], [1.516, 7.696, 23.889], [6.768, 7.697, 23.88], [1.422, 5.983, 20.426], [8.004, 0.711, 22.299], [5.613, 2.449, 24.317], [-0.035, 2.532, 19.117], [7.686, 7.703, 20.112], [2.755, 4.189, 22.308], [1.095, 4.21, 18.721], [1.508, 0.699, 23.896], [6.596, 2.464, 20.441], [3.856, 9.498, 20.524], [6.488, 7.228, 18.317], [9.128, 9.464, 20.635], [1.744, 0.798, 17.075], [0.361, 2.447, 24.318], [5.284, 4.194, 22.504], [5.146, 2.54, 19.008], [2.494, 4.232, 20.224], [4.179, 5.947, 22.786], [0.035, 4.194, 22.506], [5.623, 5.952, 24.309], [1.099, 7.704, 18.624], [9.138, 2.476, 20.66], [2.767, 7.699, 22.305], [5.282, 0.701, 22.504], [4.166, 2.448, 22.796], [1.412, 2.5, 20.538], [2.599, 0.649, 20.281], [3.926, 5.928, 20.685], [5.624, 9.445, 24.31], [3.188, 0.202, 15.683], [5.294, 7.698, 22.492], [6.402, 1.181, 18.229], [6.761, 0.7, 23.888], [6.34, 4.197, 18.503], [4.178, 9.448, 22.788], [-0.091, 9.398, 19.018], [2.804, 2.45, 24.277], [2.568, 7.702, 20.14], [8.005, 4.188, 22.3], [7.757, 4.201, 20.173], [0.371, 5.95, 24.313], [1.361, 9.386, 20.448], [2.812, 9.45, 24.26], [3.944, 2.39, 20.652], [0.035, 0.701, 22.505], [2.754, 0.71, 22.31], [5.139, 5.878, 19.054], [-0.127, 5.931, 16.878], [1.51, 4.194, 23.895], [8.055, 2.449, 24.268], [0.539, 9.784, 16.932], [0.045, 7.698, 22.496], [9.084, 0.74, 18.647], [8.018, 7.699, 22.295], [7.697, 0.688, 20.119], [-0.031, 5.95, 18.907], [6.691, 9.458, 19.984], [0.371, 9.444, 24.312], [3.833, 4.2, 18.635], [9.036, 4.044, 18.592], [3.47, 1.134, 18.359], [1.418, 5.897, 13.686], [3.739, 7.293, 18.478], [7.732, 7.339, 12.476], [1.326, 7.66, 15.931], [0.98, 8.034, 12.093], [5.138, 9.445, 17.955], [2.086, 4.278, 16.191], [2.34, 1.292, 13.47], [9.069, 7.771, 18.611], [5.02, 7.925, 12.925], [8.267, 2.052, 16.564], [10.261, 0.484, 9.6], [8.085, 6.638, 16.449], [0.482, 2.237, 16.884]]}, "run_times": ["melt and quench of 2 cells with the learned potential PET-MAD, 64 runs (159 atoms): 1,761 to 6,635 s each on 4 vCPUs (AMD EPYC, Intel Xeon).", "r²SCAN relaxation, 123 runs (159 atoms): 126 to 4,817 s each on 16 vCPUs (AMD EPYC, Intel Xeon).", "HSE06 single point, 4 runs (159 atoms): 655 to 1,001 s each on 16 vCPUs (Intel Xeon)."]}